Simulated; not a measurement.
{"material": "In₀.₀₆₂₅Ga₀.₉₃₇₅N/Al₀.₂₅Ga₀.₇₅N on GaN(0001)", "family": "junctions of wurtzite nitrides and oxides", "design": {"substrate": "GaN", "face": "0001", "first": "In0.0625Ga0.9375N", "second": "Al0.25Ga0.75N"}, "junction": "In₀.₀₆₂₅Ga₀.₉₃₇₅N/Al₀.₂₅Ga₀.₇₅N on GaN(0001)", "substrate": "GaN", "face": "0001", "method": "VASP. Each layer is strained to the substrate's lattice and relaxed in r²SCAN+rVV10. Its band edges are HSE06's, plus the shift that spin–orbit coupling gives the valence edge in r²SCAN. A superlattice of the two, relaxed in r²SCAN, lines them up. An alloy's conduction edge is the centre of its lowest unfolded valley.", "check_against_measurements": {"summary": "Against ten measured wurtzite junctions, all with GaN or ZnO as one side, changes in the barrier for holes were worse than predicting none. That comes from ScAlN on GaN, which missed a second-hand value (Jin et al., 2020, as quoted by Lonergan et al., 2026) by 0.79 eV. Our DFT code gives the same barrier within 0.01, and the cause is unchecked. Scandium was left out of these rules after that was seen. The other nine missed by 0.07 on average, where their measured barriers average only 0.11 and none is over 0.25, so they miss the bar too. Of four barriers for electrons, two came out at about half the measured value, and one at over twice it. Larger barriers are unchecked, and the gaps weren't scored.", "properties": {"barrier for electrons": {"bar": "missed, with only four measured junctions against the six needed, which were 0.18 eV off on barriers that average 0.33", "least_change_taken_as_resolved": "0.35 eV"}, "barrier for holes": {"bar": "missed, with an error in a change of 0.25 eV, or 0.09 without one junction with scandium, where predicting no change has 0.17 and the bar is half of that", "least_change_taken_as_resolved": "0.35 eV"}}, "failed": {"barrier for holes, counting one junction with scandium, which was then left out of the family": "an error in a change of 0.25 eV, against a bar of 0.09 and 0.17 for predicting no change"}}, "limits": "The atoms are at rest and the interfaces abrupt. Each layer is taken as coherent and uniform, whether or not it could be grown so. This method's gaps are mostly too small, by up to about 0.3 eV in cubic III–V compounds, 0.5 in cubic II–VI ones and 0.9 in ZnO, so it can close a narrow gap that is really open. On this polar face the layers' polarisation gives them fields. The barriers are the steps at the interfaces, without those. An alloy's small cell can split its top valence bands without any strain, which lifts its valence edge. The small cell also mixes the valleys, so the conduction edge can lie 0.3 eV above the cell's lowest level, and is then uncertain by about 0.1. The line-up is the mean over two cuts of the alloy's cell, of which the first is shown.", "definition": "A barrier is the step in energy that a carrier meets in passing from the first layer into the second, as the mean of the superlattice's two interfaces. For electrons it is the second layer's conduction edge less the first's, and for holes the first layer's valence edge less the second's.", "barriers_eV": {"HSE06": {"electrons": 0.461, "holes": 0.259}, "HSE06 with spin–orbit coupling": {"electrons": 0.461, "holes": 0.26}}, "alignment_as_calculated": "of type I, with both carriers in the first layer, though its smaller barrier is near enough to zero for the method's error to change the type", "fields_along_0001_in_the_superlattices_layers_MV_per_cm": [-1.6, 1.6], "first_layer": {"material": "In0.0625Ga0.9375N", "cell": "one special quasirandom structure of 32 atoms", "unstrained_a_by_Vegards_law_A": 3.204, "mean_strain_in_plane_percent": -0.69, "strain_along_growth_axis_percent": 0.42, "mean_tensile_stress_in_plane_GPa": -3.1, "mean_bond_lengths_A": {"Ga–N": 1.945, "In–N": 2.089}, "band_gap_eV": {"HSE06": 2.964, "HSE06 with spin–orbit coupling": 2.962}, "HSE06_valleys_above_conduction_edge_eV": {"Γ": [0.0], "U": [2.26, 2.26, 2.26], "K": [3.16], "M": [3.35, 3.35, 3.35]}, "r2SCAN_splitting_of_top_two_valence_bands_by_strain_and_the_cells_low_symmetry_eV": 0.008, "structure_before_relaxing": {"cell_A": [[6.364, 0.0, 0.0], [-3.182, 5.511, 0.0], [0.0, 0.0, 10.471]], "symbols": ["In", "N", "Ga", "N", "Ga", "N", "Ga", "N", "Ga", "N", "Ga", "N", "Ga", "N", "Ga", "N", "Ga", "N", "Ga", "N", "Ga", "N", "Ga", "N", "Ga", "N", "Ga", "N", "Ga", "N", "Ga", "N"], "positions_A": [[0.0, 1.837, 1.309], [0.0, 1.837, 3.272], [1.591, 0.919, 3.927], [1.591, 0.919, 0.654], [0.0, 1.837, 6.544], [0.0, 1.837, 8.508], [1.591, 0.919, 9.162], [1.591, 0.919, 5.89], [-1.591, 4.593, 1.309], [-1.591, 4.593, 3.272], [0.0, 3.674, 3.927], [0.0, 3.674, 0.654], [-1.591, 4.593, 6.544], [-1.591, 4.593, 8.508], [0.0, 3.674, 9.162], [0.0, 3.674, 5.89], [3.182, 1.837, 1.309], [3.182, 1.837, 3.272], [4.773, 0.919, 3.927], [4.773, 0.919, 0.654], [3.182, 1.837, 6.544], [3.182, 1.837, 8.508], [4.773, 0.919, 9.162], [4.773, 0.919, 5.89], [1.591, 4.593, 1.309], [1.591, 4.593, 3.272], [3.182, 3.674, 3.927], [3.182, 3.674, 0.654], [1.591, 4.593, 6.544], [1.591, 4.593, 8.508], [3.182, 3.674, 9.162], [3.182, 3.674, 5.89]]}, "structure_after_relaxing": {"cell_A": [[6.364, 0.0, 0.0], [-3.182, 5.511, 0.0], [0.0, 0.0, 10.472]], "symbols": ["In", "N", "Ga", "N", "Ga", "N", "Ga", "N", "Ga", "N", "Ga", "N", "Ga", "N", "Ga", "N", "Ga", "N", "Ga", "N", "Ga", "N", "Ga", "N", "Ga", "N", "Ga", "N", "Ga", "N", "Ga", "N"], "positions_A": [[0.0, 1.837, 1.336], [-0.0, 1.837, 3.447], [1.608, 0.909, 3.969], [1.684, 0.865, 0.591], [0.0, 1.837, 6.544], [0.0, 1.837, 8.511], [1.604, 0.911, 9.129], [1.599, 0.914, 5.917], [-1.582, 4.598, 1.297], [-1.587, 4.595, 3.269], [-0.0, 3.694, 3.969], [0.0, 3.781, 0.591], [-1.599, 4.588, 6.548], [-1.602, 4.587, 8.492], [-0.0, 3.69, 9.129], [0.0, 3.684, 5.917], [3.182, 1.827, 1.297], [3.182, 1.832, 3.269], [4.756, 0.909, 3.969], [4.68, 0.865, 0.591], [3.182, 1.846, 6.548], [3.182, 1.85, 8.492], [4.76, 0.911, 9.129], [4.765, 0.914, 5.917], [1.582, 4.598, 1.297], [1.587, 4.595, 3.269], [3.182, 3.674, 3.913], [3.182, 3.674, 0.661], [1.599, 4.588, 6.548], [1.602, 4.587, 8.492], [3.182, 3.674, 9.166], [3.182, 3.674, 5.872]]}}, "second_layer": {"material": "Al0.25Ga0.75N", "cell": "one special quasirandom structure of 32 atoms", "unstrained_a_by_Vegards_law_A": 3.162, "mean_strain_in_plane_percent": 0.63, "strain_along_growth_axis_percent": -0.18, "mean_tensile_stress_in_plane_GPa": 3.1, "mean_bond_lengths_A": {"Al–N": 1.901, "Ga–N": 1.952}, "band_gap_eV": {"HSE06": 3.684, "HSE06 with spin–orbit coupling": 3.683}, "HSE06_valleys_above_conduction_edge_eV": {"Γ": [0.0], "U": [1.89, 1.89, 1.88], "K": [2.65], "M": [2.69, 2.66, 2.66]}, "r2SCAN_splitting_of_top_two_valence_bands_by_strain_and_the_cells_low_symmetry_eV": 0.035, "structure_before_relaxing": {"cell_A": [[6.364, 0.0, 0.0], [-3.182, 5.511, 0.0], [0.0, 0.0, 10.217]], "symbols": ["Al", "N", "Ga", "N", "Ga", "N", "Ga", "N", "Ga", "N", "Al", "N", "Ga", "N", "Ga", "N", "Ga", "N", "Ga", "N", "Al", "N", "Ga", "N", "Ga", "N", "Ga", "N", "Al", "N", "Ga", "N"], "positions_A": [[0.0, 1.837, 1.277], [0.0, 1.837, 3.193], [1.591, 0.919, 3.831], [1.591, 0.919, 0.639], [0.0, 1.837, 6.386], [0.0, 1.837, 8.302], [1.591, 0.919, 8.94], [1.591, 0.919, 5.747], [-1.591, 4.593, 1.277], [-1.591, 4.593, 3.193], [0.0, 3.674, 3.831], [0.0, 3.674, 0.639], [-1.591, 4.593, 6.386], [-1.591, 4.593, 8.302], [0.0, 3.674, 8.94], [0.0, 3.674, 5.747], [3.182, 1.837, 1.277], [3.182, 1.837, 3.193], [4.773, 0.919, 3.831], [4.773, 0.919, 0.639], [3.182, 1.837, 6.386], [3.182, 1.837, 8.302], [4.773, 0.919, 8.94], [4.773, 0.919, 5.747], [1.591, 4.593, 1.277], [1.591, 4.593, 3.193], [3.182, 3.674, 3.831], [3.182, 3.674, 0.639], [1.591, 4.593, 6.386], [1.591, 4.593, 8.302], [3.182, 3.674, 8.94], [3.182, 3.674, 5.747]]}, "structure_after_relaxing": {"cell_A": [[6.364, 0.0, 0.0], [-3.182, 5.511, 0.0], [0.0, 0.0, 10.238]], "symbols": ["Al", "N", "Ga", "N", "Ga", "N", "Ga", "N", "Ga", "N", "Al", "N", "Ga", "N", "Ga", "N", "Ga", "N", "Ga", "N", "Al", "N", "Ga", "N", "Ga", "N", "Ga", "N", "Al", "N", "Ga", "N"], "positions_A": [[-0.002, 1.839, 1.278], [-0.004, 1.877, 3.183], [1.586, 0.923, 3.83], [1.555, 0.938, 0.673], [0.0, 1.843, 6.38], [-0.0, 1.839, 8.323], [1.593, 0.923, 8.95], [1.625, 0.94, 5.781], [-1.59, 4.59, 1.278], [-1.56, 4.571, 3.239], [0.001, 3.669, 3.828], [0.002, 3.634, 0.667], [-1.582, 4.59, 6.378], [-1.586, 4.593, 8.329], [0.007, 3.675, 8.951], [0.037, 3.692, 5.725], [3.183, 1.837, 1.269], [3.184, 1.839, 3.212], [4.776, 0.92, 3.839], [4.809, 0.936, 0.664], [3.184, 1.836, 6.385], [3.182, 1.833, 8.281], [4.771, 0.915, 8.94], [4.74, 0.9, 5.8], [1.589, 4.593, 1.28], [1.558, 4.574, 3.233], [3.179, 3.674, 3.85], [3.179, 3.676, 0.641], [1.586, 4.591, 6.372], [1.585, 4.593, 8.271], [3.175, 3.673, 8.927], [3.148, 3.654, 5.81]]}}, "superlattice_before_relaxing": {"cell_A": [[6.364, 0.0, 0.0], [-3.182, 5.511, 0.0], [0.0, 0.0, 31.065]], "symbols": ["In", "N", "Ga", "N", "Ga", "N", "Ga", "N", "Ga", "N", "Ga", "N", "Ga", "N", "Ga", "N", "Ga", "N", "Ga", "N", "Ga", "N", "Ga", "N", "Ga", "N", "Ga", "N", "Ga", "N", "Ga", "N", "In", "N", "Ga", "N", "Ga", "N", "Ga", "N", "Ga", "N", "Ga", "N", "Ga", "N", "Ga", "N", "Al", "N", "Ga", "N", "Ga", "N", "Ga", "N", "Ga", "N", "Al", "N", "Ga", "N", "Ga", "N", "Ga", "N", "Ga", "N", "Al", "N", "Ga", "N", "Ga", "N", "Ga", "N", "Al", "N", "Ga", "N", "Al", "N", "Ga", "N", "Ga", "N", "Al", "N", "Ga", "N", "Ga", "N", "Ga", "N", "Ga", "N"], "positions_A": [[0.0, 1.837, 1.336], [0.0, 1.837, 3.447], [1.608, 0.909, 3.969], [1.684, 0.865, 0.591], [0.0, 1.837, 6.544], [0.0, 1.837, 8.511], [1.604, 0.911, 9.129], [1.599, 0.914, 5.917], [-1.582, 4.598, 1.297], [-1.587, 4.595, 3.269], [-0.0, 3.694, 3.969], [0.0, 3.781, 0.591], [-1.599, 4.588, 6.548], [-1.602, 4.587, 8.492], [-0.0, 3.69, 9.129], [0.0, 3.684, 5.917], [3.182, 1.827, 1.297], [3.182, 1.832, 3.269], [4.756, 0.909, 3.969], [4.68, 0.865, 0.591], [3.182, 1.846, 6.548], [3.182, 1.85, 8.492], [4.76, 0.911, 9.129], [4.765, 0.914, 5.917], [1.582, 4.598, 1.297], [1.587, 4.595, 3.269], [3.182, 3.674, 3.913], [3.182, 3.674, 0.661], [1.599, 4.588, 6.548], [1.602, 4.587, 8.492], [3.182, 3.674, 9.166], [3.182, 3.674, 5.872], [0.0, 1.837, 11.808], [0.0, 1.837, 13.919], [1.608, 0.909, 14.441], [1.684, 0.865, 11.063], [-1.582, 4.598, 11.77], [-1.587, 4.595, 13.741], [-0.0, 3.694, 14.441], [0.0, 3.781, 11.063], [3.182, 1.827, 11.77], [3.182, 1.832, 13.741], [4.756, 0.909, 14.441], [4.68, 0.865, 11.063], [1.582, 4.598, 11.77], [1.587, 4.595, 13.741], [3.182, 3.674, 14.385], [3.182, 3.674, 11.133], [-0.002, 1.839, 16.986], [-0.004, 1.877, 18.891], [1.586, 0.923, 19.538], [1.555, 0.938, 16.381], [0.0, 1.843, 22.088], [-0.0, 1.839, 24.031], [1.593, 0.923, 24.658], [1.625, 0.94, 21.489], [-1.59, 4.59, 16.986], [-1.56, 4.571, 18.947], [0.001, 3.669, 19.536], [0.002, 3.634, 16.375], [-1.582, 4.59, 22.086], [-1.586, 4.593, 24.037], [0.007, 3.675, 24.66], [0.037, 3.692, 21.433], [3.183, 1.837, 16.977], [3.184, 1.839, 18.92], [4.776, 0.92, 19.547], [4.809, 0.936, 16.372], [3.184, 1.836, 22.093], [3.182, 1.833, 23.989], [4.771, 0.915, 24.648], [4.74, 0.9, 21.509], [1.589, 4.593, 16.988], [1.558, 4.574, 18.941], [3.179, 3.674, 19.558], [3.179, 3.676, 16.35], [1.586, 4.591, 22.08], [1.585, 4.593, 23.979], [3.175, 3.673, 24.636], [3.148, 3.654, 21.518], [-0.002, 1.839, 27.224], [-0.004, 1.877, 29.129], [1.586, 0.923, 29.776], [1.555, 0.938, 26.619], [-1.59, 4.59, 27.224], [-1.56, 4.571, 29.185], [0.001, 3.669, 29.774], [0.002, 3.634, 26.613], [3.183, 1.837, 27.215], [3.184, 1.839, 29.158], [4.776, 0.92, 29.785], [4.809, 0.936, 26.61], [1.589, 4.593, 27.226], [1.558, 4.574, 29.179], [3.179, 3.674, 29.796], [3.179, 3.676, 26.587]]}, "superlattice_after_relaxing": {"cell_A": [[6.364, 0.0, 0.0], [-3.182, 5.511, 0.0], [0.0, 0.0, 31.065]], "symbols": ["In", "N", "Ga", "N", "Ga", "N", "Ga", "N", "Ga", "N", "Ga", "N", "Ga", "N", "Ga", "N", "Ga", "N", "Ga", "N", "Ga", "N", "Ga", "N", "Ga", "N", "Ga", "N", "Ga", "N", "Ga", "N", "In", "N", "Ga", "N", "Ga", "N", "Ga", "N", "Ga", "N", "Ga", "N", "Ga", "N", "Ga", "N", "Al", "N", "Ga", "N", "Ga", "N", "Ga", "N", "Ga", "N", "Al", "N", "Ga", "N", "Ga", "N", "Ga", "N", "Ga", "N", "Al", "N", "Ga", "N", "Ga", "N", "Ga", "N", "Al", "N", "Ga", "N", "Al", "N", "Ga", "N", "Ga", "N", "Al", "N", "Ga", "N", "Ga", "N", "Ga", "N", "Ga", "N"], "positions_A": [[0.0, 1.848, 1.355], [-0.0, 1.836, 3.466], [1.607, 0.905, 3.982], [1.681, 0.866, 0.627], [-0.001, 1.835, 6.552], [-0.001, 1.836, 8.519], [1.605, 0.91, 9.128], [1.598, 0.911, 5.93], [-1.574, 4.593, 1.31], [-1.584, 4.591, 3.285], [-0.0, 3.691, 3.988], [-0.0, 3.779, 0.564], [-1.6, 4.586, 6.556], [-1.603, 4.585, 8.5], [-0.001, 3.69, 9.128], [-0.001, 3.682, 5.934], [3.182, 1.826, 1.324], [3.181, 1.83, 3.293], [4.756, 0.905, 3.982], [4.683, 0.866, 0.628], [3.182, 1.845, 6.553], [3.181, 1.849, 8.498], [4.758, 0.91, 9.128], [4.765, 0.911, 5.93], [1.574, 4.592, 1.31], [1.583, 4.591, 3.285], [3.181, 3.673, 3.925], [3.182, 3.673, 0.696], [1.599, 4.587, 6.556], [1.602, 4.585, 8.5], [3.181, 3.673, 9.169], [3.181, 3.674, 5.884], [-0.0, 1.836, 11.795], [0.0, 1.836, 13.905], [1.604, 0.909, 14.435], [1.685, 0.864, 11.063], [-1.582, 4.598, 11.766], [-1.586, 4.596, 13.739], [-0.001, 3.691, 14.43], [-0.001, 3.782, 11.063], [3.181, 1.825, 11.768], [3.181, 1.83, 13.743], [4.759, 0.909, 14.433], [4.678, 0.864, 11.063], [1.581, 4.598, 11.766], [1.585, 4.596, 13.738], [3.182, 3.675, 14.375], [3.182, 3.673, 11.137], [-0.002, 1.841, 16.976], [-0.003, 1.88, 18.881], [1.585, 0.926, 19.535], [1.562, 0.932, 16.389], [0.0, 1.845, 22.081], [0.0, 1.841, 24.02], [1.593, 0.925, 24.65], [1.625, 0.942, 21.481], [-1.592, 4.589, 16.998], [-1.561, 4.571, 18.951], [0.003, 3.669, 19.534], [-0.001, 3.645, 16.379], [-1.58, 4.592, 22.081], [-1.584, 4.595, 24.026], [0.007, 3.675, 24.652], [0.038, 3.693, 21.426], [3.183, 1.842, 16.985], [3.184, 1.844, 18.922], [4.778, 0.922, 19.544], [4.801, 0.933, 16.385], [3.185, 1.836, 22.088], [3.183, 1.833, 23.978], [4.772, 0.917, 24.643], [4.74, 0.901, 21.5], [1.591, 4.591, 16.994], [1.56, 4.574, 18.941], [3.178, 3.676, 19.567], [3.182, 3.678, 16.333], [1.585, 4.593, 22.076], [1.584, 4.596, 23.969], [3.175, 3.674, 24.621], [3.148, 3.655, 21.518], [-0.0, 1.84, 27.222], [-0.0, 1.879, 29.13], [1.599, 0.913, 29.759], [1.554, 0.941, 26.606], [-1.592, 4.59, 27.207], [-1.564, 4.568, 29.155], [-0.0, 3.685, 29.751], [0.003, 3.633, 26.602], [3.183, 1.842, 27.202], [3.183, 1.847, 29.14], [4.765, 0.913, 29.761], [4.811, 0.938, 26.601], [1.593, 4.591, 27.214], [1.565, 4.569, 29.16], [3.183, 3.676, 29.796], [3.179, 3.677, 26.565]]}, "run_times": ["r²SCAN+rVV10 relaxation of a strained layer in VASP, 2 runs (32 atoms): 1,285 to 2,400 s each on 16 vCPUs (AMD EPYC, Intel Xeon).", "r²SCAN and HSE06 levels of a strained layer in VASP, 2 runs (32 atoms): 2,444 to 2,507 s each on 16 vCPUs (AMD EPYC, Intel Xeon).", "r²SCAN levels of a strained layer, without and with spin–orbit coupling, in VASP, 2 runs (32 atoms): 875 to 1,528 s each on 16 vCPUs (Intel Xeon).", "r²SCAN relaxation of the superlattice in VASP, 2 runs (96 atoms): 1,908 to 2,695 s each on 60 vCPUs (AMD EPYC, Intel Xeon)."]}